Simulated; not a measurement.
{"formula": "C2H12FN6O3P", "space_group": "Cm", "property": "band gap", "method": {"name": "HSE06, without phonons or spin–orbit coupling, but for the values that name the coupling", "program": "dft", "known_error": "In our tests on crystals of molecules or rare-gas atoms, HSE06's gap was 2 to 4.6 eV narrower than our G₀W₀'s and 3.8 narrower than one measured band gap, though 0.3 above one edge of absorption."}, "notes": ["Coordinates of k are in the reciprocal axes of the conventional cell."], "structure": {"cell": {"a": 13.082, "b": 7.289, "c": 11.357, "beta": 119.36}, "sites": [["C", "2a", 0, 0, 0], ["C", "2a", 0.4728, 0, 0.2889], ["C", "4b", 0.4756, 0.2504, 0.64], ["H", "4b", 0.0089, 0.3422, 0.8257], ["H", "4b", 0.0131, 0.2804, 0.013], ["H", "4b", 0.1004, 0.3422, 0.2858], ["H", "4b", 0.1162, 0.1954, 0.62], ["H", "4b", 0.1345, 0.1651, 0.1344], ["H", "4b", 0.13, 0.2694, 0.8122], ["H", "4b", 0.3104, 0.2673, 0.4812], ["H", "4b", 0.3206, 0.2244, 0.6403], ["H", "4b", 0.3337, 0.1203, 0.294], ["H", "4b", 0.3502, 0.3798, 0.8525], ["H", "4b", 0.4839, 0.2796, 0.2844], ["H", "4b", 0.4819, 0.3448, 0.4746], ["P", "2a", 0.3167, 0, 0.8423], ["P", "2a", 0.7893, 0, 0.2591], ["O", "2a", 0.45, 0, 0.9165], ["O", "2a", 0.9208, 0, 0.3128], ["O", "4b", 0.2458, 0.325, 0.2924], ["O", "4b", 0.2647, 0.1755, 0.7636], ["N", "2a", 0.3714, 0, 0.2898], ["N", "2a", 0.8926, 0, 0.8938], ["N", "4b", 0.0239, 0.3422, 0.2889], ["N", "4b", 0.0277, 0.2154, 0.5667], ["N", "4b", 0.0421, 0.2779, 0.7724], ["N", "4b", 0.0534, 0.1584, 0.053], ["N", "4b", 0.3593, 0.2432, 0.5822], ["F", "2a", 0.2809, 0, 0.957], ["F", "2a", 0.7314, 0, 0.0994]], "relaxed_in": "r²SCAN+rVV10", "starting_structure": "a calculated one from the Materials Project"}, "values": {"band_gap_eV": 6.5, "gap_type": "indirect", "valence_top_at": "zone-boundary point k = (1, 0, −0.5)", "conduction_bottom_at": "Γ", "least_direct_gap_eV": 6.55, "least_direct_gap_at": "zone-boundary point k = (1, 0, −0.5)", "band_gap_with_spin_orbit_eV": 6.5}, "ground_state": {"method": "r²SCAN+rVV10", "program": "dft", "energy_above_hull_meV_per_atom": 12, "band_gap_eV": 5.38, "magnetic_order": "none"}, "notes_on_the_results": {"notes": ["Spin–orbit coupling doesn't change the gap in r²SCAN on this structure, and so is taken not to change HSE06's."]}, "run_times": {"this_property": ["HSE06 single point with band energies (50 atoms, 12 k-points, bands at 4 k-points): 32 s on 16 vCPUs (AMD EPYC).", "r²SCAN single point, 2 runs (50 atoms): 9 s (24 k-points) and 18 s (75 k-points) on 16 vCPUs (AMD EPYC).", "r²SCAN single point with band energies, 2 runs (50 atoms, 24 k-points): 20 s (bands at 32 k-points) and 24 s (bands at 67 k-points) on 16 vCPUs (AMD EPYC).", "r²SCAN+SOC single point with band energies (50 atoms, 24 k-points, with a search for the band edges over many further k-points): 98 s on 16 vCPUs (AMD EPYC).", "Together these used 54 vCPU-minutes.", "Of these, the runs added for a study of the band edges with spin–orbit coupling (methods run: r²SCAN, r²SCAN+SOC) used 45 vCPU-minutes.", "A calculation may also rest on runs that weren't added for it."]}}